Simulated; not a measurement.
{"formula": "MgNb3O8", "space_group": "Cm", "property": "altermagnetism and spin splitting", "method": {"name": "r²SCAN", "program": "dft", "known_error": "Its classing of a given order agreed with a second analysis for all 137 antiferromagnets in our tests, so it is as sure as the calculated order and structure."}, "notes": ["These values belong to the calculated collinear order, which may well not be the real one, and another order would have others.", "The remaining notes are on the crystal's structure and ground state.", "r²SCAN can choose the wrong magnetic order, or give one to a crystal that really has none."], "caution": "The crystal's structure or ground state is in some doubt; see the notes after the results.", "structure": {"cell": {"a": 12.598, "b": 3.922, "c": 6.759, "beta": 106.79}, "sites": [["Mg", "2a", 0, 0, 0], ["Nb", "2a", 0.0941, 0, 0.5756], ["Nb", "2a", 0.301, 0, 0.0161], ["Nb", "2a", 0.3999, 0, 0.6035], ["O", "2a", 0.061, 0, 0.3036], ["O", "2a", 0.1474, 0, 0.9294], ["O", "2a", 0.2541, 0, 0.6559], ["O", "2a", 0.3394, 0, 0.3124], ["O", "2a", 0.4478, 0, 0.9309], ["O", "2a", 0.5684, 0, 0.6151], ["O", "2a", 0.8271, 0, 0.0106], ["O", "2a", 0.9385, 0, 0.6456]], "relaxed_in": "r²SCAN", "starting_structure": "a calculated one from the Alexandria database"}, "values": {"is_altermagnet": false, "largest_spin_moment_within_a_sphere_μB": 0.17}, "ground_state": {"method": "r²SCAN", "program": "dft", "energy_above_hull_meV_per_atom": 56, "magnetic_order": "antiferromagnetic"}, "notes_on_the_results": {"notes": ["In the calculated order, spins are opposed in all of the Nb3–Nb3 pairs at 3.92 Å. An element's sites are numbered as they come in the structure. The real crystal's pattern can be another.", "It isn't an altermagnet, since a translation takes one spin's atoms to the other's, which makes the two spins' bands the same at every k-point. None of the orders that were searched is one.", "The remaining notes are on the crystal's structure and ground state.", "In r²SCAN, a gap as narrow as this crystal's is often half the real one, or less."]}}